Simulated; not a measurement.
{"material": "amorphous SiO₂/largely crystalline HfO₂ with an oxide layer of 75% Dy and 25% Cs", "family": "dipole layers between amorphous silica and largely crystalline hafnia", "design": {"dopant": "Dy", "codopant": "Cs", "share": 25}, "added_cations_1e14_per_cm2": {"Cs": 1.81, "Dy": 5.44}, "method": "Learned potentials made this structure. NEP89 quenched the two films, and PET-MAD relaxed them, and then, with every mass set to 25 u, melted the middle of the stack at 5000 K, held it at 3200 K for 4.5 ps, cooled it to 1400 K in 9 ps and then to 100 K, and relaxed it. r²SCAN in our DFT code at 500 eV (PAW, Γ point, dipole correction) then relaxed it for up to 12 steps, towards 0.12 eV/Å. Atoms tagged 0 stayed where the potentials put them, and those tagged 2 moved as one body. The undoped stacks' and crystalline oxides' values were calculated beforehand in our DFT code, with the same PAW files. A threshold shift is the vacuum step of a blank, which is the same stack with a layer of HfO₂, less this stack's. The learned potential is poor for open 4f shells, so it melted Y in place of Dy, and only the DFT relaxation tells the two apart. There Dy is trivalent, with its 4f electrons held in the core, so their levels are left out of the gap.", "check_against_measurements": "This method missed its check: for six elements, differences between mean shifts were 0.32 V off, where 0.25 was allowed and predicting no change gives 0.44. That supports a large change's direction, and not its size. The other quantities are unchecked. No measured shift was compared for Cs. Measured with Dy alone, in other stacks: about −0.25 V from a 1 nm cap, of which an unknown share reached the interface (Van Elshocht et al., Journal of Vacuum Science and Technology B 27, 209, 2009).", "limits": "There is no silicon channel, gate metal or fixed charge, and the layer was put at the interface by hand. The potentials have no explicit long-range electrostatics. PET-MAD's energies favour large dipoles more than r²SCAN's do, so it probably exaggerates differences between layers. The slab's free faces can set its gap. The melt's height is fixed by an assumed volume for each oxide, which the added thickness mostly repeats.", "note": "This is one small glass. Its step scatters from glass to glass by 0.6 to 1.2 V, depending on the layer, so only the mean of many is a prediction. A state's shares are as our DFT code divides it among the atoms, and another division would give other shares.", "caution": "Some of these results are doubtful; see the notes after them.", "zero_of_the_shifts": "The blank only adds HfO₂ to HfO₂, which should shift nothing, yet its vacuum step lies 0.26 ± 0.05 V from that of the stack with no layer, for an unknown cause. So the zero of these shifts is unsure by about that much, and those from the blank were mostly more negative than the measured ones.", "threshold_shift_of_all_cells_V": {"mean": -0.76, "standard_error": 0.079, "cells": 125, "mean_from_the_stack_with_no_layer": -0.489}, "r2SCAN": {"vacuum_step_hafnia_less_silica_eV": -1.183, "slab_gap_eV": 2.757, "highest_filled_state_shares": {"Si": 0.05, "O": 0.93, "Hf": 0.0, "Dy": 0.0, "Cs": 0.02}, "lowest_empty_state_shares": {"Si": 0.03, "O": 0.58, "Hf": 0.09, "Dy": 0.26, "Cs": 0.05}, "threshold_shift_V": -0.73, "largest_force_left_eV_per_angstrom": 0.076, "dopants": {"Cs": {"effective_coordination_number": 6.39, "oxygen_bond_angstrom": 3.19, "share_of_its_oxygens_on_Si": 1.0, "share_of_its_oxygens_on_Hf": 0.0}, "Dy": {"effective_coordination_number": 5.22, "oxygen_bond_angstrom": 2.244, "share_of_its_oxygens_on_Si": 0.48, "share_of_its_oxygens_on_Hf": 0.64}}, "Si_O_Si_bridges": 42, "oxygens_on_one_Si": 13, "O_O_bonds": 0}, "structure_from_the_learned_potentials": {"cell_angstrom": [10.5, 10.5, 30.0], "elements": "Si Si O O O O Si Si O Si Si Si O O Si O O O O O Si Si Si O Si Si O O Si Si O Si O O O O O Si Si O O O O O O O O O O O Si O Si O O O Si O O O Si O O O O O O O O Si Si O O O O O O O O Hf Hf O Hf Hf O O Hf O O Hf Hf O O O Hf O O O O O O O Hf O O Hf Hf Hf Hf O O Hf Hf O O O Hf Hf O O O O O O Hf O O Hf Hf O O O O Hf O O Hf O O O Hf O Hf O O O Dy Dy Cs O Dy O Cs Dy O O O O O Dy O Dy", "tags": "010100010111011111010101011000001110111100011011101101011010000110011010122222112222222112211212121211111112222112212221112122121212211111221111111111111111111111", "positions_angstrom": [[0.085, 1.847, 6.55], [0.966, 8.062, 9.509], [5.733, 1.923, 9.212], [0.722, 4.864, 14.953], [9.48, 2.924, 5.919], [9.494, 8.159, 6.49], [8.336, 3.964, 6.545], [2.303, 9.524, 11.808], [6.788, 7.422, 6.26], [3.447, 2.053, 15.515], [6.888, 1.565, 10.206], [1.214, 1.35, 13.701], [6.843, 3.628, 5.971], [5.444, 8.636, 12.274], [5.096, 9.484, 10.926], [2.672, 1.971, 14.073], [4.228, 8.903, 14.519], [5.786, 9.544, 20.831], [8.656, 5.58, 6.441], [2.343, 1.7, 16.667], [0.212, 9.227, 6.841], [0.44, 6.454, 14.952], [4.4, 2.756, 8.817], [10.352, 6.979, 16.402], [8.275, 7.118, 6.922], [8.712, 6.729, 9.945], [1.134, 8.961, 10.837], [4.267, 8.167, 5.478], [3.259, 9.254, 6.229], [3.869, 7.798, 8.597], [1.657, 8.867, 6.117], [5.261, 3.991, 6.232], [8.576, 4.844, 12.623], [6.349, 0.095, 10.826], [1.84, 7.298, 15.036], [4.216, 2.88, 5.607], [3.623, 10.208, 11.108], [8.586, 6.515, 12.951], [0.823, 1.053, 16.846], [3.684, 3.271, 10.106], [1.594, 2.156, 6.001], [10.28, 0.24, 6.354], [2.362, 7.375, 9.025], [4.884, 8.295, 9.803], [1.501, 0.033, 12.781], [8.092, 7.309, 8.542], [8.363, 1.431, 9.511], [4.604, 0.856, 15.569], [7.23, 2.833, 11.286], [3.715, 9.208, 7.799], [8.307, 4.075, 11.184], [8.509, 7.328, 11.484], [5.203, 6.975, 6.158], [0.647, 1.048, 18.641], [8.313, 3.641, 8.126], [7.964, 5.3, 10.161], [4.639, 9.728, 15.813], [0.012, 2.103, 8.151], [10.349, 6.877, 9.735], [4.516, 6.73, 7.597], [3.172, 1.799, 6.278], [5.078, 5.465, 5.532], [3.427, 1.845, 7.889], [2.857, 8.164, 12.479], [9.663, 3.484, 10.431], [3.462, 0.288, 5.721], [4.916, 3.97, 7.844], [10.055, 6.835, 13.617], [6.251, 9.488, 16.054], [9.313, 2.744, 9.02], [4.292, 7.934, 13.222], [0.502, 9.185, 8.459], [8.364, 0.971, 18.65], [4.452, 4.328, 22.709], [1.976, 2.572, 24.466], [4.785, 6.078, 24.52], [10.035, 2.57, 24.521], [1.976, 6.075, 24.467], [8.192, 7.79, 18.538], [9.441, 6.114, 18.137], [3.342, 9.574, 22.993], [7.225, 9.576, 24.465], [5.93, 7.824, 24.095], [0.678, 4.32, 24.096], [4.452, 0.826, 22.71], [1.925, 7.825, 22.508], [0.678, 7.821, 24.095], [2.843, 8.023, 18.936], [8.364, 2.543, 20.794], [0.681, 0.821, 24.096], [8.593, 9.573, 22.993], [0.376, 7.658, 18.65], [5.485, 4.71, 19.193], [9.705, 0.822, 22.708], [4.267, 2.713, 19.214], [7.175, 7.821, 22.508], [10.18, 2.318, 16.943], [1.976, 9.573, 24.466], [0.511, 6.12, 20.787], [7.226, 6.076, 24.468], [8.095, 4.058, 18.656], [5.411, 7.582, 19.185], [7.052, 4.155, 20.388], [3.045, 2.601, 20.926], [8.335, 9.55, 20.717], [1.53, 7.803, 20.49], [1.539, 4.442, 20.401], [3.341, 6.077, 22.994], [5.928, 0.824, 24.096], [4.784, 9.574, 24.52], [7.223, 2.573, 24.465], [4.363, 9.491, 19.306], [1.746, 8.045, 17.075], [10.036, 6.071, 24.518], [1.925, 4.324, 22.51], [2.692, 6.239, 17.254], [8.592, 2.571, 22.994], [8.592, 6.072, 22.993], [4.782, 2.577, 24.522], [0.596, 9.636, 20.499], [3.077, 9.596, 20.917], [4.443, 6.417, 13.636], [9.702, 4.32, 22.71], [5.82, 2.419, 20.486], [3.342, 2.576, 22.993], [7.175, 0.823, 22.509], [0.54, 2.639, 20.54], [5.927, 4.325, 24.097], [9.7, 2.662, 19.004], [7.172, 4.325, 22.51], [7.857, 6.052, 20.734], [1.925, 0.826, 22.509], [9.703, 7.823, 22.706], [7.059, 7.921, 20.334], [5.284, 6.05, 16.579], [3.117, 6.113, 20.723], [6.996, 0.704, 20.332], [7.5, 7.031, 13.982], [4.454, 7.826, 22.707], [10.035, 9.571, 24.52], [1.81, 0.873, 20.402], [0.108, 4.536, 18.752], [3.977, 6.109, 18.813], [3.688, 9.237, 17.018], [2.949, 4.226, 18.897], [0.436, 0.993, 15.103], [6.922, 7.339, 16.046], [6.857, 1.02, 16.882], [8.792, 10.094, 12.684], [5.514, 2.46, 17.665], [9.726, 9.611, 18.864], [5.97, 0.067, 18.65], [1.966, 4.618, 11.585], [3.432, 5.542, 15.339], [8.185, 5.682, 16.633], [4.121, 3.5, 15.601], [7.648, 2.725, 15.674], [0.698, 9.858, 16.958], [3.389, 0.852, 19.088], [9.702, 3.168, 14.972], [0.151, 2.377, 13.084], [6.501, 4.207, 16.904]]}, "structure_after_r2SCAN": {"cell_angstrom": [10.5, 10.5, 30.0], "elements": "Si Si O O O O Si Si O Si Si Si O O Si O O O O O Si Si Si O Si Si O O Si Si O Si O O O O O Si Si O O O O O O O O O O O Si O Si O O O Si O O O Si O O O O O O O O Si Si O O O O O O O O Hf Hf O Hf Hf O O Hf O O Hf Hf O O O Hf O O O O O O O Hf O O Hf Hf Hf Hf O O Hf Hf O O O Hf Hf O O O O O O Hf O O Hf Hf O O O O Hf O O Hf O O O Hf O Hf O O O Dy Dy Cs O Dy O Cs Dy O O O O O Dy O Dy", "tags": "010100010111011111010101011000001110111100011011101101011010000110011010122222112222222112211212121211111112222112212221112122121212211111221111111111111111111111", "positions_angstrom": [[0.085, 1.847, 6.55], [0.968, 8.047, 9.496], [5.733, 1.923, 9.212], [1.036, 4.71, 14.853], [9.48, 2.924, 5.919], [9.494, 8.159, 6.49], [8.336, 3.964, 6.545], [2.445, 9.364, 11.782], [6.788, 7.422, 6.26], [3.783, 1.88, 15.433], [6.898, 1.571, 10.194], [1.51, 1.207, 13.66], [6.843, 3.628, 5.971], [5.625, 8.554, 12.173], [5.198, 9.435, 10.877], [2.988, 1.791, 14.002], [4.389, 8.841, 14.378], [6.157, 9.33, 20.736], [8.656, 5.58, 6.441], [2.701, 1.523, 16.605], [0.212, 9.227, 6.841], [0.747, 6.296, 14.856], [4.4, 2.756, 8.817], [10.693, 6.805, 16.326], [8.275, 7.118, 6.922], [8.734, 6.716, 9.942], [1.199, 8.887, 10.852], [4.267, 8.167, 5.478], [3.259, 9.254, 6.229], [3.869, 7.798, 8.597], [1.657, 8.867, 6.117], [5.261, 3.991, 6.232], [8.664, 4.82, 12.605], [6.411, 0.077, 10.777], [2.158, 7.125, 14.933], [4.216, 2.88, 5.607], [3.718, 10.13, 11.09], [8.791, 6.467, 12.967], [1.18, 0.881, 16.784], [3.69, 3.276, 10.101], [1.594, 2.156, 6.001], [10.28, 0.24, 6.354], [2.362, 7.375, 9.025], [4.942, 8.265, 9.749], [1.704, -0.17, 12.83], [8.092, 7.309, 8.542], [8.372, 1.432, 9.494], [4.94, 0.695, 15.486], [7.247, 2.836, 11.273], [3.715, 9.208, 7.799], [8.32, 4.08, 11.179], [8.645, 7.29, 11.506], [5.203, 6.975, 6.158], [1.014, 0.838, 18.565], [8.313, 3.641, 8.126], [7.964, 5.304, 10.162], [4.944, 9.562, 15.681], [0.012, 2.103, 8.151], [10.363, 6.851, 9.671], [4.516, 6.73, 7.597], [3.172, 1.799, 6.278], [5.078, 5.465, 5.532], [3.427, 1.845, 7.889], [3.058, 7.981, 12.35], [9.673, 3.484, 10.423], [3.462, 0.288, 5.721], [4.916, 3.97, 7.844], [10.318, 6.687, 13.55], [6.545, 9.295, 15.907], [9.313, 2.744, 9.02], [4.5, 7.819, 13.122], [0.502, 9.185, 8.459], [8.731, 0.766, 18.556], [4.828, 4.116, 22.602], [2.351, 2.361, 24.36], [5.16, 5.866, 24.414], [10.41, 2.359, 24.415], [2.351, 5.863, 24.361], [8.536, 7.613, 18.377], [9.822, 5.92, 18.061], [3.717, 9.363, 22.887], [7.6, 9.364, 24.359], [6.305, 7.612, 23.989], [1.054, 4.108, 23.99], [4.828, 0.614, 22.603], [2.3, 7.614, 22.402], [1.053, 7.609, 23.989], [3.224, 7.81, 18.828], [8.738, 2.331, 20.706], [1.056, 0.609, 23.99], [8.968, 9.362, 22.887], [0.744, 7.46, 18.563], [5.848, 4.492, 19.093], [10.08, 0.61, 22.602], [4.643, 2.508, 19.105], [7.55, 7.609, 22.402], [10.544, 2.151, 16.911], [2.351, 9.361, 24.36], [0.893, 5.911, 20.692], [7.602, 5.864, 24.362], [8.438, 3.795, 18.56], [5.798, 7.367, 19.059], [7.417, 3.938, 20.278], [3.429, 2.404, 20.815], [8.716, 9.332, 20.605], [1.913, 7.589, 20.386], [1.924, 4.235, 20.3], [3.716, 5.865, 22.888], [6.303, 0.612, 23.99], [5.159, 9.362, 24.414], [7.598, 2.361, 24.359], [4.739, 9.274, 19.205], [2.107, 7.859, 16.964], [10.411, 5.86, 24.412], [2.3, 4.112, 22.404], [3.047, 6.054, 17.129], [8.967, 2.359, 22.888], [8.967, 5.86, 22.887], [5.157, 2.366, 24.415], [0.978, 9.432, 20.399], [3.456, 9.374, 20.813], [4.732, 6.316, 13.542], [10.078, 4.108, 22.603], [6.197, 2.198, 20.372], [3.717, 2.364, 22.887], [7.55, 0.611, 22.403], [0.925, 2.429, 20.458], [6.302, 4.113, 23.991], [10.063, 2.464, 18.941], [7.548, 4.114, 22.404], [8.239, 5.849, 20.59], [2.3, 0.614, 22.402], [10.078, 7.611, 22.6], [7.436, 7.723, 20.22], [5.632, 5.844, 16.519], [3.496, 5.903, 20.611], [7.372, 0.492, 20.224], [7.799, 6.998, 14.081], [4.829, 7.614, 22.601], [10.41, 9.36, 24.414], [2.192, 0.662, 20.303], [0.466, 4.336, 18.68], [4.348, 5.899, 18.673], [4.036, 9.041, 16.912], [3.32, 4.023, 18.776], [0.747, 0.878, 15.074], [7.289, 7.187, 16.182], [7.231, 0.788, 16.773], [9.026, 10.138, 12.462], [5.907, 2.225, 17.577], [10.11, 9.416, 18.766], [6.362, -0.179, 18.546], [1.992, 4.651, 11.5], [3.791, 5.364, 15.222], [8.575, 5.439, 16.572], [4.461, 3.324, 15.538], [8.001, 2.51, 15.577], [1.051, 9.68, 16.858], [3.772, 0.636, 18.996], [10.05, 3.004, 14.958], [0.449, 2.235, 13.046], [6.865, 3.983, 16.793]]}, "notes_on_the_results": {"known_limit": "Where our DFT code holds a lanthanide's 4f shell in the core, it uses pslibrary's PAW files with an added f projector. That projector was set by agreement with VASP, so a repeat in VASP isn't wholly independent. "}, "run_times": ["melt and quench of 2 cells with the learned potential PET-MAD, 64 runs (162 atoms): 1,912 to 5,877 s each on 4 vCPUs (AMD EPYC, Intel Xeon).", "r²SCAN relaxation in our DFT code, 126 runs (162 atoms): 134 to 1,678 s each on 16 vCPUs (AMD EPYC, Intel Xeon).", "HSE06 single point in our DFT code, 4 runs (162 atoms): 499 to 772 s each on 16 vCPUs (AMD EPYC)."]}